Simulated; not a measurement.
{"formula": "HfFePt2", "space_group": "P4/mmm", "property": "magnetic moments under pressure", "method": {"name": "r²SCAN, from cells of slightly less and more volume with the shape and atoms relaxed, at 0 K", "program": "dft", "known_error": "In our tests of r²SCAN on three strongly magnetic metals, the net moment's fall with pressure was within 12% of the measured one in two of them, but three times too small in YFe₂, and in 29 crystals whose d ln m/d ln V was 1 or more, another meta-GGA found no magnetic order in half, and typically differed by a factor of two in the rest."}, "notes": ["The values leave out spin–orbit coupling.", "The remaining notes are on the crystal's structure and ground state.", "r²SCAN puts the magnetic metals Cr, Fe and Co too low in energy beside many of their compounds, so one that has been made can seem unstable, most of all where that element is among its competing phases.", "r²SCAN can give a metal moments that are too large, or that the real one lacks, and can choose the wrong order."], "structure": {"cell": {"a": 3.952, "c": 3.952}, "sites": [["Hf", "1a", 0, 0, 0], ["Fe", "1c", 0.5, 0.5, 0], ["Pt", "2e", 0, 0.5, 0.5]], "relaxed_in": "r²SCAN", "starting_structure": "a calculated one from the Alexandria database"}, "values": {"log_moment_slope_with_log_volume": 0.93, "hydrostatic_bulk_modulus_GPa": 204}, "ground_state": {"method": "r²SCAN", "program": "dft", "energy_above_hull_meV_per_atom": 74, "magnetic_order": "ferromagnetic"}, "notes_on_the_results": {"notes": ["With 2% less and more volume (steps of 0.02 in ln V), and the shape and atoms relaxed, in the same magnetic order, the pressure changes by +4.27 and −3.91 GPa, which is a bulk modulus of 204 GPa. Each 1% of volume changes a by 0.36% and c by 0.27%.", "The integral of the spin density's size, which is 0.91 μB per atom, changes by −1.94% when squeezed and by +1.78% when stretched, so d ln m/d ln V is 0.93. The net moment changes by −0.042 and +0.038 μB per formula unit."]}, "run_times": {"this_property": ["r²SCAN relaxation in a fixed cell, 5 runs (4 atoms, 3,380 k-points, spin-polarised, 1 step): 8 to 31 s each on 16 vCPUs, summing to 1.8 min."]}}